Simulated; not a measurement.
{"formula": "Hf5Al11", "space_group": "P4mm", "property": "relaxed structure and formation energy", "method": {"name": "r²SCAN", "program": "dft", "known_error": "On alloys and other crystals with few anions or none in our tests, it missed measured formation enthalpies by 0.05 eV per atom and volumes by 1.5% on average. Its competing phases and elements may have used any of our builds. Put on one zero, their energies agreed within 0.13 meV per atom in nine of ten, but about one magnetic run in fifty ended in another state."}, "notes": ["A learned potential took the relaxation's first steps, and DFT finished it. No distortion of lower symmetry was looked for, except any that an order of spins or orbitals brings, so the crystal may be unstable against one.", "The values with spin–orbit coupling rest on a further run, with no atom moved. All the others leave it out.", "The hull is built from a list of measured and predicted phases of these elements, in the same method. Most of those were relaxed by a learned potential and then loosely by DFT, which in a few left the potential's cell as it was.", "In our tests the cohesive energies of 22 transition metals missed by 0.4 eV per atom on average, and a compound carries its elements' errors in proportion.", "The states at the Fermi level are averaged over about 0.1 eV.", "A label such as Hf1 counts that element's sites, in the structure's order.", "The formation energy is relative to hcp Hf and fcc Al.", "Our list of phases has no other structure of this formula, so none was compared."], "structure": {"cell": {"a": 4.043, "c": 16.943}, "sites": [["Hf", "1a", 0, 0, 0], ["Hf", "1a", 0, 0, 0.2382], ["Hf", "1a", 0, 0, 0.481], ["Hf", "1b", 0.5, 0.5, 0.4976], ["Hf", "1b", 0.5, 0.5, 0.7386], ["Al", "1a", 0, 0, 0.7421], ["Al", "1b", 0.5, 0.5, 0.2408], ["Al", "1b", 0.5, 0.5, 0.9916], ["Al", "2c", 0.5, 0, 0.1176], ["Al", "2c", 0.5, 0, 0.3631], ["Al", "2c", 0.5, 0, 0.6167], ["Al", "2c", 0.5, 0, 0.8684]], "relaxed_in": "r²SCAN", "before_relaxation": {"source": "a guess, made by putting other elements into another crystal's structure, and relaxing or resizing it with learned potentials", "space_group": "P4mm", "cell": {"a": 4.045, "c": 16.935}, "sites": [["Hf", "1a", 0, 0, 0], ["Hf", "1a", 0, 0, 0.2368], ["Hf", "1a", 0, 0, 0.4817], ["Hf", "1b", 0.5, 0.5, 0.4971], ["Hf", "1b", 0.5, 0.5, 0.7384], ["Al", "1a", 0, 0, 0.7431], ["Al", "1b", 0.5, 0.5, 0.2408], ["Al", "1b", 0.5, 0.5, 0.9911], ["Al", "2c", 0.5, 0, 0.1174], ["Al", "2c", 0.5, 0, 0.3625], ["Al", "2c", 0.5, 0, 0.6165], ["Al", "2c", 0.5, 0, 0.8682]]}}, "values": {"formation_energy_eV_per_atom": -0.421, "energy_above_hull_meV_per_atom": 73, "cohesive_energy_eV_per_atom": 4.88, "band_gap_eV": 0.0, "states_at_fermi_level_per_eV_per_atom": 0.32, "unenhanced_sommerfeld_coefficient_mJ_per_K2_per_mol_of_atoms": 0.75, "density_g_per_cm3": 7.13, "volume_Å3_per_atom": 17.31, "magnetic_order": "none", "formation_energy_with_spin_orbit_eV_per_atom": -0.42, "band_gap_with_spin_orbit_eV": 0.0, "states_at_fermi_level_with_spin_orbit_per_eV_per_atom": 0.32, "dimensions_of_bonding": 3, "is_polar": true, "nearest_neighbours_Å": {"Hf–Al": 2.84, "Al–Al": 2.86}, "neighbours": {"Hf1 and Hf2": "12 Al at 2.84 to 3.01 Å [cuboctahedron]", "Hf3 and Hf4": "8 Al at 2.84 to 3.06 Å and 4 Hf at 2.87 Å [cuboctahedron]", "Hf5": "12 Al (4 at 2.86, 4 at 2.89 and 4 at 2.99 Å) [cuboctahedron]", "Al1, Al2, Al3 and Al4": "4 Hf at 2.84 to 2.87 Å and 8 Al at 2.86 to 2.94 Å [cuboctahedron]", "Al5 and Al6": "6 Hf at 2.84 to 3.06 Å and 6 Al at 2.86 to 2.93 Å [cuboctahedron]", "Al7": "8 Al (4 at 2.86, 2 at 2.91 and 2 at 2.94 Å) and 4 Hf (2 at 2.99 and 2 at 3.01 Å) [cuboctahedron]"}, "lowest_mixture_of_other_formulas": [{"formula": "HfAl2", "space_group": "P6_3/mmc", "share_of_atoms": 0.75, "formation_energy_eV_per_atom": -0.512, "structure_is_from": "the Materials Project"}, {"formula": "HfAl3", "space_group": "I4/mmm", "share_of_atoms": 0.25, "formation_energy_eV_per_atom": -0.439, "structure_is_from": "the Materials Project"}], "energy_above_that_mixture_meV_per_atom": 73}, "notes_on_the_results": {"notes": ["The relaxed crystal is itself among the listed phases, one built by analogy with a form of Ti₅Al₁₁.", "No lower state came from starting with parallel or opposed spins. The first, coarse run had moments, which died in the relaxation."]}, "run_times": {"relaxation_and_ground_state": ["The learned potential PET-MAD, first guess at the structure, which DFT may not use (16 atoms): 19 s on 4 vCPUs (AMD EPYC).", "r²SCAN single point, 9 runs (16 atoms): from 15 s (144 k-points, light settings) to 55 s (144 k-points, spin-polarised, light settings) on 4 vCPUs (Intel Xeon), summing to 5.3 min.", "r²SCAN single point, 2 runs (32 atoms, 72 k-points, spin-polarised, light settings): 24 to 35 s each on 16 vCPUs.", "r²SCAN relaxation, 2 runs (16 atoms, 243 k-points, spin-polarised, 4 steps): 18 to 25 s each on 16 vCPUs (AMD EPYC).", "r²SCAN single point with band energies (16 atoms, 196 k-points, bands at 103 k-points): 27 s on 16 vCPUs (Intel Xeon).", "r²SCAN single point with density of states (16 atoms, 98 k-points, 784-point k-mesh for the density of states): 11 s on 16 vCPUs (AMD EPYC).", "r²SCAN+SOC single point with density of states (16 atoms, 98 k-points, 784-point k-mesh for the density of states): 31 s on 16 vCPUs (AMD EPYC).", "Together these used 68 vCPU-minutes."]}}